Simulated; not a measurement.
{"formula": "CsIn4Br5", "space_group": "I4/mmm", "property": "spin–orbit splittings at the band edges", "method": {"name": "r²SCAN with spin–orbit coupling", "program": "dft", "known_error": "In our tests on 11 semiconductors with no atom heavier than tellurium, r²SCAN's split-off energies were typically 5% under the measured ones (in Carrier and Wei, arXiv:cond-mat/0403409), while its gaps are usually too narrow, and its spin splittings have had only one test against measurement (Sakano et al., arXiv:1205.3005)."}, "notes": ["The bands, and so the gap, were made self-consistent with spin–orbit coupling, with no atom moved.", "The crystal has an inversion, which with time reversal keeps every level twofold, so no band's spins are split.", "Coordinates of k are in the reciprocal axes of the conventional cell.", "The remaining notes are on the crystal's structure and ground state.", "The gap of a halide in r²SCAN+rVV10 is typically 25 to 35% too narrow, by our tests."], "values": {"r²SCAN_gap_without_the_coupling_eV": 1.87, "r²SCAN_gap_with_the_coupling_eV": 1.84, "valence_top_at": "near k = (0.5, 0, 0)", "conduction_bottom_at": "near k = (0.46, 0, 0.96)", "valence_spin_splitting_meV": 0, "valence_spin_splitting_coefficient_α_eV_Å": 0, "conduction_spin_splitting_meV": 0, "conduction_spin_splitting_coefficient_α_eV_Å": 0}, "structure": {"cell": {"a": 4.75, "c": 33.463}, "sites": [["Cs", "2a", 0, 0, 0], ["In", "4e", 0, 0, 0.2016], ["In", "4e", 0, 0, 0.3975], ["Br", "2b", 0, 0, 0.5], ["Br", "4e", 0, 0, 0.1092], ["Br", "4e", 0, 0, 0.3056]], "relaxed_in": "r²SCAN+rVV10", "starting_structure": "a calculated one, made by putting other elements into a structure from the Materials Project or the Crystallography Open Database and relaxing it with the learned potential PET-OMat"}, "ground_state": {"method": "r²SCAN+rVV10", "program": "dft", "energy_above_hull_meV_per_atom": 95, "magnetic_order": "none"}, "notes_on_the_results": {"notes": ["Without the coupling, neither edge is a threefold level that lies clear of the other bands, so no split-off energy is given.", "The remaining notes are on the crystal's structure and ground state.", "Another structure of this formula, one from Alexandria in space group C2/m, lies 11 meV per atom below the crystal."]}, "run_times": {"this_property": ["r²SCAN single point, 2 runs (10 atoms): 8 s (25 k-points) and 16 s (128 k-points) on 4 vCPUs (Intel Xeon).", "r²SCAN single point with band energies, 5 runs (10 atoms, 25 k-points): from 10 s (bands at 10 k-points) to 27 s (bands at 40 k-points) on 4 vCPUs (Intel Xeon), summing to 86 s.", "r²SCAN+SOC single point with band energies (10 atoms, 25 k-points, with a search for the band edges over many further k-points): 15 s on 16 vCPUs (Intel Xeon).", "Together these used 11 vCPU-minutes."]}}